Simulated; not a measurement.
{"formula": "Ca2Pt3In5", "space_group": "Cmc2_1", "property": "relaxed structure and formation energy", "method": {"name": "r²SCAN", "program": "our DFT code", "known_error": "On alloys and other crystals with few anions or none in our tests, it missed measured formation enthalpies by 0.05 eV per atom and volumes by 1.5% on average. Its competing phases and elements may have used any of our builds. Put on one zero, their energies agreed within 0.13 meV per atom in nine of ten, but about one magnetic run in fifty ended in another state."}, "notes": ["A learned potential took the relaxation's first steps, and DFT finished it. No distortion of lower symmetry was looked for, except any that an order of spins or orbitals brings, so the crystal may be unstable against one.", "The values with spin–orbit coupling rest on a further run, with no atom moved. All the others leave it out. In our tests on six compounds, our DFT code and VASP differed by 0.01 eV per atom on average in the coupling's effect on the formation energy.", "The hull is built from a list of measured and predicted phases of these elements, in the same method. Most of those were relaxed by a learned potential and then loosely by DFT, which in a few left the potential's cell as it was.", "In our tests the cohesive energies of 22 transition metals missed by 0.4 eV per atom on average, and a compound carries its elements' errors in proportion.", "The states at the Fermi level are averaged over about 0.1 eV.", "A label such as Ca1 counts that element's sites, in the structure's order.", "The formation energy is relative to fcc Ca, fcc Pt and tetragonal In.", "Our list of phases has no other structure of this formula, so none was compared."], "values": {"formation_energy_eV_per_atom": -0.774, "energy_above_hull_meV_per_atom": 21, "cohesive_energy_eV_per_atom": 4.09, "band_gap_eV": 0.0, "states_at_fermi_level_per_eV_per_atom": 0.46, "unenhanced_sommerfeld_coefficient_mJ_per_K2_per_mol_of_atoms": 1.09, "density_g_per_cm3": 9.4, "volume_Å3_per_atom": 21.9, "magnetic_order": "none", "formation_energy_with_spin_orbit_eV_per_atom": -0.757, "band_gap_with_spin_orbit_eV": 0.0, "states_at_fermi_level_with_spin_orbit_per_eV_per_atom": 0.46, "dimensions_of_bonding": 3, "is_polar": true, "nearest_neighbours_Å": {"Pt–In": 2.72, "Ca–Pt": 2.9}, "neighbours": {"Ca1": "5 Pt (1 at 2.90, 2 at 3.14 and 2 at 3.31 Å) and 8 In at 3.25 to 3.51 Å", "Ca2": "4 Pt (2 at 3.13 and 2 at 3.41 Å) and 10 In at 3.22 to 3.51 Å", "Pt1": "6 In at 2.74 to 3.00 Å and 3 Ca (1 at 2.90 and 2 at 3.13 Å)", "Pt2": "7 In at 2.74 to 2.79 Å and 2 Ca at 3.41 Å", "Pt3": "5 In at 2.72 to 2.82 Å and 4 Ca (2 at 3.14 and 2 at 3.31 Å)", "In1": "3 Pt (2 at 2.72 and 1 at 2.82 Å), 5 In (1 at 2.98, 2 at 3.36 and 2 at 3.50 Å) and 4 Ca (1 at 3.35, 2 at 3.39 and 1 at 3.41 Å)", "In2": "4 Pt (1 at 2.74, 1 at 2.76 and 2 at 2.78 Å), 5 In (1 at 3.00, 2 at 3.25 and 2 at 3.30 Å) and 3 Ca (2 at 3.26 and 1 at 3.45 Å)", "In3": "3 Pt (2 at 2.74 and 1 at 2.76 Å), 4 In (1 at 2.98, 1 at 3.00 and 2 at 3.25 Å) and 3 Ca (2 at 3.22 and 1 at 3.44 Å)", "In4": "4 Pt (1 at 2.79, 1 at 2.81 and 2 at 3.00 Å), 5 In (1 at 3.22, 2 at 3.30 and 2 at 3.50 Å) and 3 Ca at 3.51 Å", "In5": "4 Pt (1 at 2.75, 2 at 2.80 and 1 at 2.82 Å), 3 In (1 at 3.22 and 2 at 3.36 Å) and 5 Ca (2 at 3.25, 1 at 3.34 and 2 at 3.39 Å)"}, "shortest_distances_of_other_pairs_Å": {"Ca–Ca": 3.86}, "lowest_mixture_of_other_formulas": [{"formula": "CaPtIn2", "space_group": "Cmcm", "share_of_atoms": 0.4, "formation_energy_eV_per_atom": -0.824, "structure_is_from": "the Materials Project"}, {"formula": "PtIn2", "space_group": "Fm-3m", "share_of_atoms": 0.3, "formation_energy_eV_per_atom": -0.608, "structure_is_from": "the Materials Project"}, {"formula": "CaPtIn", "space_group": "Pnma", "share_of_atoms": 0.3, "formation_energy_eV_per_atom": -0.944, "structure_is_from": "the Materials Project"}], "energy_above_that_mixture_meV_per_atom": 21}, "structure": {"cell": {"a": 4.508, "b": 26.514, "c": 7.331}, "sites": [["Ca", "4a", 0, 0.023, 0], ["Ca", "4a", 0, 0.3246, 0.0818], ["Pt", "4a", 0, 0.1094, 0.7586], ["Pt", "4a", 0, 0.272, 0.5901], ["Pt", "4a", 0, 0.4531, 0.7861], ["In", "4a", 0, 0.0987, 0.3765], ["In", "4a", 0, 0.2067, 0.8828], ["In", "4a", 0, 0.2085, 0.2917], ["In", "4a", 0, 0.3757, 0.5231], ["In", "4a", 0, 0.4482, 0.1705]], "relaxed_in": "r²SCAN", "before_relaxation": {"source": "a calculated one from the Alexandria database", "space_group": "Cmc2_1", "cell": {"a": 4.52, "b": 26.825, "c": 7.398}, "sites": [["Ca", "4a", 0, 0.0233, 0], ["Ca", "4a", 0, 0.3244, 0.0873], ["Pt", "4a", 0, 0.1102, 0.7618], ["Pt", "4a", 0, 0.2716, 0.5933], ["Pt", "4a", 0, 0.4542, 0.7867], ["In", "4a", 0, 0.0987, 0.3791], ["In", "4a", 0, 0.2071, 0.8859], ["In", "4a", 0, 0.2077, 0.2965], ["In", "4a", 0, 0.3756, 0.5293], ["In", "4a", 0, 0.4478, 0.1711]]}}, "notes_on_the_results": {"notes": ["The relaxed crystal is itself among the listed phases, one from Alexandria.", "No lower state came from starting with parallel or opposed spins."]}, "run_times": {"relaxation_and_ground_state": ["The learned potential PET-MAD, first guess at the structure, which DFT may not use (20 atoms): 11 s on 4 vCPUs (Intel Xeon).", "Our DFT code, r²SCAN single point, 2 runs (20 atoms): 53 s (20 k-points, spin-polarised) and 54 s (80 k-points, light settings) on 4 vCPUs (Intel Xeon).", "Our DFT code, r²SCAN single point, 9 runs (20 atoms): from 13 s to 67 s (both of those: 80 k-points, spin-polarised, light settings) on 16 vCPUs, summing to 4.1 min.", "Our DFT code, r²SCAN relaxation (20 atoms, 135 k-points, 5 steps): 34 s on 16 vCPUs (AMD EPYC).", "Our DFT code, r²SCAN single point with band energies (20 atoms, 120 k-points, bands at 123 k-points): 65 s on 16 vCPUs (Intel Xeon).", "Our DFT code, r²SCAN single point with density of states (20 atoms, 80 k-points, 640-point k-mesh for the density of states): 34 s on 16 vCPUs (AMD EPYC).", "Our DFT code, r²SCAN+SOC single point with density of states (20 atoms, 80 k-points, 640-point k-mesh for the density of states): 6.0 min on 16 vCPUs (Intel Xeon).", "Together these used 3.4 vCPU-hours."]}}